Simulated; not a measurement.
{"material": "amorphous Al₆₈Sr₃₂ oxide", "family": "silicate glasses and oxynitrides", "design": {"base": "Al", "second": "Sr", "second_percent": 32, "third": null, "third_percent": 0, "fourth": null, "fourth_percent": 0, "nitrogen": 0}, "nominal_atomic_percent": {"Al": 29.06, "O": 57.26, "Sr": 13.68}, "method": "One cell of this glass, which learned potentials quenched from the melt and DFT then relaxed. One cell's values scatter about the glass's. Springs kept the hot anions from pairing. So fast a quench leaves more disorder than a real glass has, and the composition may really crystallise or unmix. VASP then calculated the cells in r²SCAN+rVV10 at one k-point, without spin. A cell counts as relaxed if no force is over 0.15 eV/Å. A learned potential proposes how the ions follow a strain or a field, and directions in which it slides are pinned. That can leave one cell's modulus a fifth too high. The moduli are Voigt's averages, an upper bound. Neighbours are counted within 1.32 times the cation's usual distance to its three nearest anions, and their means are over the cations. The mean bond length averages each kind of bond's median. The formation energy is from the elements' crystals and molecules, whose runs had their own cutoff and k-meshes, with no correction. The electrons' responses are plain r²SCAN's. The spectrum is of independent electrons on a finer mesh, with the empty bands raised by HSE06's shift. Tauc's line is fitted where α is 30,000 to 200,000 per cm, and no gap is given where it ends well below the cells' lowest transitions. The index is at 633 nm, from ε∞ in a finite field, with that spectrum's dispersion.", "check_against_measurements": {"summary": "Against measurements on dense films and bulk glasses of oxides and oxynitrides, this method's mean error, and its root-mean-square error in a change, were: density 1% low and 5% (45 cases); Young's modulus 18% low and 21% (29 cases); index 1% high and 3% (34 cases); dielectric constant κ 3% low and 37% (76 cases); Tauc gap 13% low and 23% (31 cases, and 1 with no value). Over amorphous materials of all sorts, they were 1% high and 2% for 50 bond lengths, and 1% high and 13% for 53 coordination numbers. No formation energy or thermal conductivity was compared.", "properties": {"density": {"bar": "met", "least_change_taken_as_resolved": "12%"}, "Young's modulus": {"bar": "missed, with an error in a change of 21% (23% among films), against a bar of 11% and 64% for predicting no change", "least_change_taken_as_resolved": "26%"}, "refractive index": {"bar": "missed, with an error in a change of 4.1% among films, against a bar of 3.5% and 19% for predicting no change", "least_change_taken_as_resolved": "7%"}, "dielectric constant κ": {"bar": "missed, with an error in a change of 37% (45% among films), against a bar of 15% and 90% for predicting no change", "least_change_taken_as_resolved": "57%"}, "Tauc gap": {"bar": "missed, with an error in a change of 23%, against a bar of 9% and 39% for predicting no change", "least_change_taken_as_resolved": "26%"}, "mean bond length": {"bar": "missed, with an error in a change of 2.7% among films, against a bar of 2% and 22% for predicting no change", "least_change_taken_as_resolved": "4%"}, "mean coordination number": {"bar": "missed, with an error in a change of 13% (15% among films), against a bar of 10% and 69% for predicting no change", "least_change_taken_as_resolved": "17%"}}}, "atoms_in_the_cell": {"Al": 30, "O": 59, "Sr": 14}, "density_g_per_cm3": 3.401, "youngs_modulus_gpa": 87.617, "mean_coordination": 4.682, "mean_bond_length_angstrom": 2.088, "formation_energy_ev_per_atom": -3.243, "static_dielectric_constant": 9.657, "refractive_index": 1.662, "tauc_gap_ev": 4.835, "bulk_modulus_gpa": 59.148, "shear_modulus_gpa": 34.96, "electronic_dielectric_constant": 2.711, "hse06_gap_between_levels_at_gamma_ev": 4.752, "failures": [], "structure_from_the_learned_potential": {"cubic_cell_side_angstrom": 11.326, "positions_angstrom": {"Al": [[2.411, 4.193, 2.539], [8.342, 2.554, 5.907], [9.704, 9.003, 5.864], [7.238, 5.309, 0.052], [3.17, 7.448, 6.249], [1.32, 9.081, 7.261], [8.136, 4.982, 8.477], [9.767, 2.586, 8.073], [1.569, 3.756, 8.169], [4.862, 8.039, 3.414], [11.225, 8.536, 2.95], [10.558, 9.096, 9.216], [2.517, 9.624, 4.114], [0.253, 4.13, 10.362], [6.474, 0.833, 1.024], [10.732, 5.632, 1.574], [2.606, 1.497, 4.164], [7.434, 2.418, 10.131], [5.064, 5.737, 1.292], [1.419, 6.787, 9.119], [0.802, 2.114, 1.515], [5.132, 0.262, 9.832], [5.161, 9.457, 8.121], [7.911, 7.768, 7.911], [4.062, 5.365, 4.981], [2.888, 9.147, 10.019], [9.921, 3.614, 3.38], [9.737, 6.681, 10.16], [0.449, 10.165, 0.609], [1.197, 3.815, 5.173]], "O": [[10.997, 4.333, 4.551], [5.183, 11.201, 8.068], [4.652, 7.372, 1.777], [4.197, 9.667, 3.548], [9.694, 5.718, 8.665], [4.992, 1.618, 1.434], [2.016, 9.45, 0.212], [5.584, 4.766, 4.523], [10.971, 7.32, 1.737], [11.264, 3.083, 8.871], [2.801, 2.651, 8.539], [1.373, 2.103, 5.232], [7.336, 0.118, 2.356], [7.035, 6.265, 8.147], [6.843, 9.12, 7.901], [8.292, 6.678, 11.21], [1.481, 5.052, 9.425], [2.243, 2.399, 2.534], [6.932, 1.582, 6.055], [10.748, 9.991, 2.05], [10.654, 2.216, 2.503], [9.399, 4.944, 2.407], [1.068, 2.955, 11.322], [10.784, 10.33, 10.432], [7.615, 4.195, 10.004], [4.647, 9.266, 9.829], [3.814, 7.111, 4.546], [1.11, 4.496, 6.736], [8.983, 8.305, 9.269], [10.692, 8.344, 4.608], [9.788, 1.677, 6.583], [0.005, 7.587, 9.804], [1.923, 11.244, 3.818], [5.585, 5.921, 10.927], [0.898, 0.522, 0.83], [2.229, 9.075, 5.773], [4.27, 8.271, 7.293], [10.582, 5.306, 11.139], [6.559, 8.134, 3.687], [8.808, 7.619, 6.425], [7.645, 2.042, 0.472], [3.64, 5.716, 6.639], [1.901, 9.84, 8.706], [0.971, 4.924, 1.954], [8.896, 10.462, 5.518], [3.668, 4.734, 1.479], [2.632, 4.488, 4.271], [8.502, 3.116, 4.284], [6.611, 4.991, 1.699], [10.874, 9.373, 7.395], [1.525, 7.302, 7.409], [2.781, 7.363, 10.001], [3.534, 0.47, 10.502], [8.563, 3.755, 7.286], [8.787, 1.728, 9.233], [4.239, 1.585, 4.641], [5.822, 1.967, 9.586], [6.322, 10.974, 11.033], [1.656, 8.597, 3.018]], "Sr": [[10.725, 6.091, 6.303], [3.371, 11.159, 1.558], [6.061, 2.72, 3.405], [1.372, 0.824, 9.628], [6.659, 10.485, 4.365], [2.159, 7.13, 1.192], [10.845, 0.541, 4.602], [4.706, 2.028, 6.976], [7.57, 5.995, 3.808], [9.381, 0.51, 1.074], [3.875, 2.894, 10.969], [7.876, 11.319, 7.637], [6.495, 8.521, 0.035], [4.698, 6.29, 8.705]]}}, "structure_relaxed_by_dft": {"cubic_cell_side_angstrom": 11.332, "positions_angstrom": {"Al": [[2.394, 4.192, 2.558], [8.335, 2.567, 5.906], [9.721, 9.012, 5.872], [7.245, 5.296, 0.056], [3.172, 7.454, 6.261], [1.33, 9.098, 7.258], [8.142, 4.991, 8.478], [9.78, 2.595, 8.068], [1.575, 3.769, 8.172], [4.86, 8.034, 3.41], [11.236, 8.544, 2.942], [10.558, 9.104, 9.215], [2.519, 9.62, 4.107], [0.253, 4.132, 10.369], [6.477, 0.864, 1.027], [10.74, 5.648, 1.567], [2.594, 1.483, 4.172], [7.459, 2.429, 10.129], [5.072, 5.716, 1.311], [1.409, 6.789, 9.117], [0.784, 2.105, 1.517], [5.148, 0.304, 9.839], [5.171, 9.45, 8.146], [7.912, 7.777, 7.905], [4.046, 5.365, 4.991], [2.9, 9.138, 10.023], [9.908, 3.604, 3.37], [9.74, 6.687, 10.158], [0.459, 10.169, 0.601], [1.188, 3.79, 5.195]], "O": [[10.994, 4.285, 4.556], [5.189, 11.198, 8.096], [4.663, 7.361, 1.774], [4.199, 9.666, 3.536], [9.704, 5.723, 8.659], [4.996, 1.657, 1.426], [2.034, 9.464, 0.208], [5.571, 4.778, 4.516], [10.972, 7.338, 1.718], [11.281, 3.08, 8.873], [2.829, 2.685, 8.551], [1.395, 2.079, 5.288], [7.327, 0.134, 2.363], [7.035, 6.275, 8.157], [6.85, 9.134, 7.88], [8.282, 6.678, 11.193], [1.474, 5.056, 9.428], [2.204, 2.4, 2.566], [6.924, 1.586, 6.045], [10.756, 9.997, 2.042], [10.637, 2.197, 2.502], [9.414, 4.947, 2.401], [1.067, 2.968, 0.013], [10.792, 10.328, 10.439], [7.645, 4.199, 10.007], [4.664, 9.232, 9.853], [3.812, 7.114, 4.555], [1.098, 4.505, 6.742], [8.985, 8.311, 9.261], [10.709, 8.371, 4.606], [9.786, 1.695, 6.568], [11.33, 7.594, 9.798], [1.916, 11.24, 3.814], [5.565, 5.836, 10.939], [0.908, 0.522, 0.824], [2.242, 9.083, 5.77], [4.27, 8.274, 7.311], [10.592, 5.319, 11.139], [6.56, 8.126, 3.677], [8.825, 7.626, 6.428], [7.658, 2.06, 0.468], [3.636, 5.719, 6.651], [1.924, 9.843, 8.708], [0.975, 4.956, 1.966], [8.904, 10.472, 5.528], [3.671, 4.723, 1.52], [2.618, 4.478, 4.294], [8.481, 3.14, 4.282], [6.635, 5.001, 1.716], [10.885, 9.385, 7.396], [1.524, 7.315, 7.412], [2.771, 7.359, 10.003], [3.551, 0.505, 10.508], [8.556, 3.759, 7.287], [8.797, 1.726, 9.222], [4.235, 1.573, 4.624], [5.841, 1.993, 9.583], [6.326, 11.003, 11.044], [1.661, 8.595, 3.008]], "Sr": [[10.73, 6.092, 6.289], [3.374, 11.201, 1.555], [6.048, 2.709, 3.434], [1.395, 0.829, 9.631], [6.672, 10.462, 4.37], [2.175, 7.128, 1.183], [10.838, 0.53, 4.604], [4.684, 1.976, 6.962], [7.572, 5.983, 3.826], [9.371, 0.48, 1.05], [3.894, 2.947, 10.958], [7.879, 0.004, 7.629], [6.526, 8.541, 0.081], [4.694, 6.285, 8.73]]}}, "run_times": ["melt and quench on the learned potential PET-MAD-S 1.6 (with VASP's single points, to correct its pressure), 6 runs (98 to 103 atoms): 6,741 to 10,944 s each on 4 vCPUs (AMD EPYC).", "r²SCAN+rVV10 relaxation in VASP, 6 runs (98 to 103 atoms): 309 to 832 s each on 16 vCPUs (AMD EPYC, Intel Xeon).", "r²SCAN response to a field in VASP, 4 runs (103 atoms): 737 to 1,138 s each on 16 vCPUs (AMD EPYC, Intel Xeon).", "r²SCAN+rVV10 force constants in VASP, 4 runs (103 atoms): 472 to 678 s each on 16 vCPUs (AMD EPYC, Intel Xeon).", "r²SCAN+rVV10 elastic constants in VASP, 6 runs (98 to 103 atoms): 952 to 1,231 s each on 16 vCPUs (AMD EPYC, Intel Xeon).", "HSE06 levels in VASP, 4 runs (103 atoms): 147 to 329 s each on 16 vCPUs (AMD EPYC, Intel Xeon).", "r²SCAN optical spectrum in VASP, 4 runs (103 atoms): 667 to 944 s each on 16 vCPUs (AMD EPYC, Intel Xeon)."]}